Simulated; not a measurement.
{"formula": "SiC", "space_group": "P6_3mc", "property": "a dopant's or impurity's charge states, levels and formation energy", "of": {"defect": "Sn on Si's site", "site": ["Si", "2b", "1/3", "2/3", 0.2501]}, "series": ["Guests on Si's site in SiC (P6_3mc)", "Sn on Si's site in different crystals"], "results": {"r²SCAN": {"method": {"name": "r²SCAN supercell at one k-point, searched from several starting structures in PBEsol, corrected for its size, and set against HSE06's band edges, with the energies of the states that are stable or nearly so from a larger supercell of 184 atoms", "program": "VASP 6.6.1 for the supercells and the alignment of the band edges, and our DFT code for the host's permittivities, gap in HSE06 and competing phases, with our own scripts for the search, the relaxations and the size correction", "known_error": "As it's run here, against 16 measured levels of s and p elements on a site (12 in Si or Ge), this method was 0.09 eV off on average, or 7% of the gap (34% at worst), where guessing mid-gap is 31% off. That passed our mark. It gave no value for 2 more. The tests of the method as it's run here weren't blind: the calculation, and our rules for which values count, were refined after results on those cases had been seen, though nothing was fitted to them. Formation energies were checked only for 8 interstitial 3d metals in Si, and were 0.43 eV (16%) from measured ones on average, and mostly too low.", "formation_energies": "They are VASP's, all lowered by 0.02 eV, which is our DFT code's difference from it on single points at a charge of 0, each with its own elements. That is because VASP's PAW files here are lighter."}, "values": {"host_band_gap_in_HSE06_eV": 3.14, "stable_charges": [0], "transition_levels": [], "formation_energy_with_fermi_level_at_valence_band_top_eV": {"0": 2.44}, "formation_energy_with_fermi_level_in_mid_gap_eV": 2.44, "growth_for_these_energies": {"favours_the_defect": "most", "chemical_potentials_from_elements_at_0_K_eV": {"Sn": 0.0, "Si": -0.59}, "in_equilibrium_with": ["elemental C", "elemental Sn"]}}, "bader_charges": {"method": "Bader's partition of r²SCAN's density in our DFT code, on VASP's structures and spins, in units of e. They are usually much smaller than formal charges.", "by_the_cell's_charge": {"0": {"guest": 1.6, "atom_that_it_replaces": 2.88, "nearest_neighbours": [{"element": "C", "count": 4, "mean_charge": -2.6, "in_the_perfect_crystal": -2.89}]}}}, "second_code": {"method": "Our DFT code repeated the stable states in r²SCAN as single points on VASP's structures and spins, with its own PAW files and its own energies of the elements. It then searched each for a lower electronic state, with the spin free and the atoms held. The structures, the band edges, any change in a larger supercell and any hydrogen-like estimate are taken from the first calculation, so those aren't checked.", "formation_energy_from_the_elements_in_mid_gap": {"VASP_eV": 3.05, "dft_eV": 3.03, "difference_as_percent": -0.7}, "search_by_charge": {"0": "It found no state more than 0.05 eV lower."}}}, "HSE06": {"method": {"name": "HSE06 supercell at one k-point, with the atoms relaxed from where r²SCAN left them after a search in PBEsol, and corrected for its size, with r²SCAN's changes of energy in a larger supercell of 184 atoms", "program": "Our DFT code, after the semilocal runs in VASP 6.6.1, with our own scripts for the search, the relaxations and the size correction", "known_error": "As it's run here, against 18 measured levels of s and p elements on a site (13 in Si or Ge), this method was 0.08 eV off on average, or 9% of the gap (36% at worst), and mostly too high, where guessing mid-gap is 32% off. That passed our mark. The tests of the method as it's run here weren't blind: the calculation, and our rules for which values count, were refined after results on those cases had been seen, though nothing was fitted to them."}, "values": {"host_band_gap_eV": 3.14, "stable_charges": [0], "transition_levels": []}}, "DD-RSH-CAM": {"method": {"name": "DD-RSH-CAM supercell at one k-point, with the atoms relaxed from where r²SCAN left them after a search in PBEsol, and corrected for its size, with r²SCAN's changes of energy in a larger supercell of 184 atoms", "program": "Our DFT code, after the semilocal runs in VASP 6.6.1, with our own scripts for the search, the relaxations and the size correction", "known_error": "As it's run here, against 16 measured levels of s and p elements on a site (13 in Si or Ge), this method was 0.10 eV off on average, or 10% of the gap (42% at worst), and mostly too high, where guessing mid-gap is 31% off. That passed our mark. It gave no value for 2 more. The tests of the method as it's run here weren't blind: the calculation, and our rules for which values count, were refined after results on those cases had been seen, though nothing was fitted to them."}, "values": {"host_band_gap_eV": 3.34, "stable_charges": [0], "transition_levels": []}}}, "agreement": "The functionals r²SCAN, HSE06 and DD-RSH-CAM agree that this defect stays neutral, with no donor or acceptor level. These results aren't independent: the hybrids start from r²SCAN's structures and spins, or from each other's, and try no other charge, and r²SCAN takes HSE06's band edges.", "formation_energy_from_the_elements_in_mid_gap": {"about": "The guest comes from its element at 0 K, and any atom that it replaces returns to its own, so no compound limits their chemical potentials. The Fermi level is in the middle of HSE06's gap, and each method has its own lowest charge there. The elements have r²SCAN's structures and magnetic orders in each method, but for weak moments and moves worth under 0.05 eV, and any change that r²SCAN found in a larger supercell is added in each. Unless it's noted otherwise, the r²SCAN and rev-vdW-DF2 values are VASP's, shifted by our DFT code's difference from it on single points in r²SCAN. The HSE06 value comes from the same code and supercells as its levels, with no dispersion forces. The rev-vdW-DF2 value comes from single points in VASP on r²SCAN's structures and spins, at each charge within 0.5 eV of the lowest in r²SCAN. HSE06's and rev-vdW-DF2's formation energies haven't been checked against measurements.", "r²SCAN": {"program": "VASP, shifted towards our DFT code", "charge": 0, "energy_eV": 3.03}, "HSE06": {"program": "our DFT code", "charge": 0, "energy_eV": 2.98, "by_charge_with_fermi_level_at_valence_band_top_eV": {"0": 2.98}}, "rev-vdW-DF2": {"program": "VASP, shifted towards our DFT code", "charge": 0, "energy_eV": 3.03}, "agreement": {"on_the_sign": "they agree", "spread_eV": 0.05, "spread_as_percent_of_the_mean_size": 2}}, "explaining_quantities": {"about": "These are for the first supercell, and the charges that came out stable, except those whose energy is only an estimate. Each functional relaxes from the last one's structure, and stops once it's predicted to gain under 8 meV more (16 in r²SCAN, after its first step), so distances may be a few hundredths of an Å off its own minimum, or still the last one's. One k-point can split bonds that should be equal, by as much as 6% for a soft centre in a narrow gap, and so a splitting of that size doesn't show a real distortion. A guest's move off its site may be false too. Orbitals are Kohn–Sham ones at the supercell's one k-point, which misses the band edges, and count from that functional's own valence-band top with no correction for the cell's charge, so they aren't transition levels. The nearest atoms needn't all be bonded.", "host_band_edges_on_r²SCAN's_structure_with_the_mean_potentials_aligned": {"r²SCAN": {"valence_band_top_eV": 0.0, "conduction_band_bottom_eV": 2.61}, "HSE06": {"valence_band_top_eV": -0.48, "conduction_band_bottom_eV": 2.66}}, "host_static_permittivity_in_r²SCAN_principal_values": [9.8, 9.8, 10.4], "r²SCAN": {"moments_and_shares": "within VASP's atomic spheres", "nearest_atoms_of_the_replaced_atom_Å": {"C": [1.89, 1.89, 1.89, 1.89]}, "by_charge": {"0": {"no_atom_moved_in_this_functional": true, "nearest_atoms_Å": {"C": [2.09, 2.09, 2.09, 2.1]}, "guest_off_its_site_Å": 0.01, "largest_move_of_a_host_atom_Å": 0.21, "the_cell's_moment_μB": 0, "highest_filled_orbital": {"eV": -0.11, "percent_on_the_guest": 2}, "lowest_empty_orbital": {"eV": 2.98, "percent_on_the_guest": 1}}}}, "HSE06": {"moments_and_shares": "Hirshfeld's and Voronoi's, in our DFT code", "nearest_atoms_of_the_replaced_atom_Å": {"C": [1.89, 1.89, 1.89, 1.89]}, "by_charge": {"0": {"nearest_atoms_Å": {"C": [2.08, 2.08, 2.08, 2.08]}, "guest_off_its_site_Å": 0.01, "largest_move_of_a_host_atom_Å": 0.2, "the_cell's_moment_μB": 0, "highest_filled_orbital": {"eV": -0.13, "percent_on_the_guest": 1}, "lowest_empty_orbital": {"eV": 3.52, "percent_on_the_guest": 0}}}}, "DD-RSH-CAM": {"moments_and_shares": "Hirshfeld's and Voronoi's, in our DFT code", "nearest_atoms_of_the_replaced_atom_Å": {"C": [1.89, 1.89, 1.89, 1.89]}, "by_charge": {"0": {"no_atom_moved_in_this_functional": true, "nearest_atoms_Å": {"C": [2.09, 2.09, 2.09, 2.1]}, "guest_off_its_site_Å": 0.01, "largest_move_of_a_host_atom_Å": 0.21, "the_cell's_moment_μB": 0, "highest_filled_orbital": {"eV": -0.13, "percent_on_the_guest": 1}, "lowest_empty_orbital": {"eV": 3.73, "percent_on_the_guest": 0}}}}}, "structure": {"host": {"relaxed_in": "r²SCAN", "relaxed_by": "our DFT code", "cell": {"a": 3.078, "c": 10.077}, "sites": [["Si", "2a", 0, 0, 0], ["Si", "2b", "1/3", "2/3", 0.2501], ["C", "2a", 0, 0, 0.1874], ["C", "2b", "1/3", "2/3", 0.4381]], "starting_structure": "a calculated one from the Alexandria database"}, "defect_in_r²SCAN": {"supercell_vectors_Å": [[0.0, 0.0, 10.077], [9.233, 5.331, 0.0], [0.0, 10.662, 0.0]], "the_16_nearest_atoms_from_the_guest_by_charge_Å": {"0": [["C", 0.0, -1.97, -0.7], ["C", 1.71, 0.99, -0.7], ["C", -1.71, 0.98, -0.7], ["C", 0.0, 0.0, 2.1], ["Si", 1.57, 2.7, -0.01], ["Si", 3.12, 0.01, -0.01], ["Si", 1.55, -2.71, -0.01], ["Si", -1.58, 2.7, -0.01], ["Si", -3.13, 0.01, -0.01], ["Si", -1.55, -2.71, -0.01], ["Si", 0.0, -1.8, 2.56], ["Si", -1.56, 0.9, 2.56], ["Si", 1.56, 0.9, 2.56], ["Si", 0.0, -1.81, -2.56], ["Si", 1.57, 0.91, -2.56], ["Si", -1.57, 0.91, -2.56]]}}}, "notes": {"on all the methods": ["Charges from +2 to −2 were calculated, in a supercell of 96 atoms whose images lie 10.1 Å apart. There, at one mean-value k-point, away from Γ, VASP relaxed 39 defect structures with PBEsol, and then, with r²SCAN, the best at each charge that the defect held. A relaxation stops, often at its first step in the second functional, once it is predicted to gain under 4 meV more in the first or 8 meV in the second (16 after its first step), and that gain is counted. One that runs out of steps may have up to 50 meV left. The size correction (after Kumagai and Oba) uses a static permittivity of 9.8 to 10.4 by axis. Of the structures in PBEsol, 4 began from random distortions on the reported site, at a charge of 0. Where PBEsol left other forms near the best there, the lowest few were relaxed in r²SCAN too. That stage found no clearly lower state that is counted. Each of two sites of Si had its own search through the charges. The numbers here are for the site Si2, on which the defect costs least in r²SCAN, to within 0.1 eV, in mid-gap.", "The levels on the other site are only for information, and are from r²SCAN's energies in the first supercell, counted from HSE06's valence-band top. On Si1 it costs 0.05 eV more in mid-gap, and has no level in the gap.", "An electron that might trap itself beside it wasn't sought.", "Only the nearest neighbours are listed, so longer bonds may be left out.", "An element's sites are numbered in the order in which the structure lists them.", "Every value leaves out spin–orbit coupling, which in r²SCAN hardly changes the host's gap.", "The host was relaxed with its symmetry kept. On a coarser k-mesh that both codes took, VASP's gap with the supercell's PAW files differs from our DFT code's in HSE06 by +0.004 eV (+0.1%), and in DD-RSH-CAM by +0.027 eV (+0.8%).", "DD-RSH-CAM's share of exact exchange comes from the electronic permittivity in r²SCAN, and wasn't made self-consistent. Fitted to the screening in the random-phase approximation on r²SCAN's bands, its inverse range is 1.45 Å⁻¹.", "The search can still miss a lower structure. In 91 settled defects of a random sample, twelve further random starting structures at each charge that they held lowered the least energy at some Fermi level by over 0.1 eV in 11, in r²SCAN's first supercell. The median of those falls was 0.4 eV (17% of the gap), and the largest 1.9 eV. Counting unstable charges too, 27 of 424 states fell by over 0.1 eV. This record's values include no such further random structures.", "To scale any error here, 0.1 eV is 3.2% of this crystal's gap in HSE06. The tests and other runs of ours that the methods' notes cite mostly used earlier builds of the programs."], "on r²SCAN": ["Aligned by the mean electrostatic potential, HSE06's valence-band top lies 0.48 eV below r²SCAN's, and its conduction-band bottom 0.05 eV above r²SCAN's, whose gap is 2.61 eV with the supercell's settings. Unless it is said below, a deep level stays put while those edges move, so its depth changes by that edge's shift.", "With r²SCAN, VASP also relaxed the states that are stable or nearly so in a larger supercell, of 184 atoms whose images lie 13.0 Å apart, and corrected them likewise. That changed their energies by −0.01 eV at 0. The results include those changes, while the structures are the first cell's. Any other charge takes the change of the nearest one that was repeated. Counting from the valence-band top, the first cell alone gave no level in the gap.", "The defect is neutral at every Fermi level, with no level in the gap.", "At a charge of 0, it has 4 C at 2.09 Å, where Si had 4 C at 1.89 Å.", "HSE06 often makes so wide a gap too narrow, by a few tenths of an eV or, in the widest, by over 2 eV, so levels may lie further from one edge or both than is given, and one just inside the true gap may be missed. The edges' error also passes into the formation energies of charged states, and of those with a shallow or localised carrier.", "The chemical potentials rest on energies at 0 K in r²SCAN, by our DFT code, of the elements, the host and any competing phases, each relaxed within its symmetry and searched for lower magnetic states in small cells. Those phases were picked from lists of known and predicted crystals by earlier calculations and learned potentials' estimates, so one may have been missed. Unmeasured cells that seem to be only the host with a little of the guest weren't counted."], "on HSE06": ["Our DFT code then relaxed the perfect cell and one of the defect's structures in HSE06, on the same lattice. The perfect cell's atoms hardly moved. The valence-band top and the gap of 3.14 eV are HSE06's by our DFT code for the crystal's own cell, whose atoms were relaxed likewise, but on a k-mesh and with its symmetry kept. That hardly changed the gap.", "At each structure's end our DFT code searched for a lower electronic state, with the net spin free. The atoms were held in that search, so it can miss a state that is lower only once they have moved. For the states that count it found none more than 0.03 eV lower.", "With r²SCAN, VASP also relaxed the states that are stable or nearly so in a larger supercell, of 184 atoms whose images lie 13.0 Å apart, and corrected them likewise. That changed their energies by −0.01 eV at 0. HSE06 wasn't run in that cell, and its energies at those charges are given the same changes. Any other charge takes the change of the nearest one that was repeated.", "The defect is neutral at every Fermi level, with no level found in the gap. No positive state was found to be stable in the gap. No negative state was found to be stable in the gap.", "Counting from the valence-band top, the study from r²SCAN's energies, in the same gap, has no level in the gap.", "At a charge of 0, it has 4 C at 2.08 Å, where Si had 4 C at 1.89 Å.", "The defect's own relaxation in HSE06 gained 0.00 eV at 0.", "HSE06 often makes so wide a gap too narrow, by a few tenths of an eV or, in the widest, by over 2 eV, so levels may lie further from one edge or both than is given, and one just inside the true gap may be missed."], "on DD-RSH-CAM": ["Our DFT code then relaxed the perfect cell and one of the defect's structures in DD-RSH-CAM, on the same lattice. The perfect cell's atoms hardly moved. The valence-band top and the gap of 3.34 eV are DD-RSH-CAM's by our DFT code for the crystal's own cell, whose atoms were relaxed likewise, but on a k-mesh and with its symmetry kept. That hardly changed the gap. DD-RSH-CAM's share of exact exchange falls from 100% at short range to 15% at long range, which is the inverse of the crystal's electronic permittivity, and is half way between at 0.3 Å.", "At each structure's end our DFT code searched for a lower electronic state, with the net spin free. The atoms were held in that search, so it can miss a state that is lower only once they have moved. For the states that count it found none more than 0.03 eV lower.", "With r²SCAN, VASP also relaxed the states that are stable or nearly so in a larger supercell, of 184 atoms whose images lie 13.0 Å apart, and corrected them likewise. That changed their energies by −0.01 eV at 0. DD-RSH-CAM wasn't run in that cell, and its energies at those charges are given the same changes. Any other charge takes the change of the nearest one that was repeated.", "The defect is neutral at every Fermi level, with no level found in the gap. No positive state was found to be stable in the gap. No negative state was found to be stable in the gap.", "Counting from the valence-band top, the study from r²SCAN's energies, in HSE06's gap of 3.1 eV, has no level in the gap.", "At a charge of 0, it has 4 C at 2.09 Å, where Si had 4 C at 1.89 Å.", "The defect's own relaxation in DD-RSH-CAM gained 0.00 eV at 0."]}, "run_times": ["HSE06 single point, with a search for lower states, in our DFT code (96 atoms): 147 s on 8 vCPUs (AMD EPYC).", "HSE06 relaxation, with a search for lower states, in our DFT code, 2 runs (96 atoms): 65 to 513 s each on 8 vCPUs (AMD EPYC, Intel Xeon).", "HSE06 band edges of the host in our DFT code, 2 runs (8 atoms): 6 to 9 s each on 16 vCPUs (AMD EPYC).", "HSE06 relaxation of the host's own cell in our DFT code (8 atoms): 11 s on 8 vCPUs (AMD EPYC).", "DD-RSH-CAM single point, with a search for lower states, in our DFT code (96 atoms): 237 s on 8 vCPUs (AMD EPYC).", "DD-RSH-CAM relaxation, with a search for lower states, in our DFT code, 2 runs (96 atoms): 75 to 337 s each on 8 vCPUs (AMD EPYC).", "DD-RSH-CAM band edges of the host in our DFT code, 2 runs (8 atoms): 7 to 9 s each on 16 vCPUs (AMD EPYC).", "DD-RSH-CAM relaxation of the host's own cell in our DFT code (8 atoms): 19 s on 8 vCPUs (AMD EPYC).", "HSE06 single point of a reference in our DFT code, 2 runs (2 atoms): 7 to 28 s each on 8 vCPUs (AMD EPYC, Intel Xeon).", "r²SCAN single point, with a search for lower states, in our DFT code, 2 runs (96 atoms): 39 to 63 s each on 8 vCPUs (AMD EPYC).", "r²SCAN single point of a reference in our DFT code, 2 runs (2 atoms): 2 to 3 s each on 8 vCPUs (AMD EPYC)."]}